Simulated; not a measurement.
{"formula": "Al2Mo3O12", "space_group": "Pbcn", "property": "relaxed structure and ground state", "method": {"name": "PBE+U (U = 4.38 eV on Mo)", "program": "dft", "in_general": "The crystal is relaxed with density functional theory in a plane-wave PAW code, using PBE+U, with spin. That is PBE, a GGA functional, with Dudarev's U of 2.4 eV on V, 2.8 eV on Cr, 3.9 eV on Mn, 3.5 eV on Fe, 3.32 eV on Co, 6.2 eV on Ni, 4.38 eV on Mo and 6.2 eV on W. DFT starts from a learned potential's guess (PET-MAD or PET-OMat) where that lies near the starting structure, and from the starting structure too where the guess goes far. A few collinear magnetic orders are tried wherever a moment survives, and the relaxation keeps the starting symmetry unless such an order, or an order of the orbitals, lowers it. All this is at 0 K, for perfectly ordered crystals, without zero-point energy, spin–orbit coupling or long-range dispersion forces. Each U acts on the metal's d orbitals, made orthogonal to its neighbours' orbitals. The values are those that Wang et al. use (2021, Sci. Rep. 11, 15496), but we refitted V's, Cr's and Fe's to measured enthalpies, since theirs act on other orbitals and are too strong on these. With a U the d electrons can settle in several states. So where a magnetic ion's electrons have a choice of orbitals, or a magnet has little or no gap, the DFT code searches for the lowest state within the cell. Where its orbitals have less symmetry than the crystal, the atoms are free to follow.", "caveats": ["The reference energies of O₂, F₂, Cl₂ and each metal with a U, and most values of U, were fitted to measured formation enthalpies, which may have included this crystal's."]}, "structure": {"cell": {"a": 12.783, "b": 9.15, "c": 9.239}, "sites": [["Al", "8d", 0.1182, 0.2502, 0.0338], ["Mo", "4c", 0, 0.5269, 0.25], ["Mo", "8d", 0.1448, 0.1063, 0.3844], ["O", "8d", 0.0229, 0.1835, 0.4327], ["O", "8d", 0.0676, 0.3616, 0.8752], ["O", "8d", 0.0916, 0.4142, 0.1586], ["O", "8d", 0.1401, 0.0852, 0.9123], ["O", "8d", 0.1659, 0.1419, 0.1977], ["O", "8d", 0.2449, 0.1842, 0.4927]], "relaxed_in": "PBE+U (U = 4.38 eV on Mo)", "starting_structure": "a measured one from the Crystallography Open Database", "before_relaxation": {"space_group": "P2_1/c", "cell": {"a": 15.425, "b": 9.044, "c": 15.38, "beta": 109}, "sites": [["Al", "4e", 0.05, 0.046, 0.177], ["Al", "4e", 0.179, 0.029, 0.562], ["Al", "4e", 0.313, 0.526, 0.432], ["Al", "4e", 0.42, 0.521, 0.811], ["Mo", "4e", 0.018, 0.745, 0.0154], ["Mo", "4e", 0.1318, 0.122, 0.7738], ["Mo", "4e", 0.2194, 0.626, 0.8663], ["Mo", "4e", 0.2563, 0.111, 0.113], ["Mo", "4e", 0.3805, 0.618, 0.2335], ["Mo", "4e", 0.4888, 0.247, 0.4923], ["O", "4e", 0.0095, 0.608, 0.5897], ["O", "4e", 0.0155, 0.68, 0.4064], ["O", "4e", 0.046, 0.501, 0.2805], ["O", "4e", 0.0737, 0.128, 0.5022], ["O", "4e", 0.0958, 0.19, 0.2648], ["O", "4e", 0.1197, 0.646, 0.0667], ["O", "4e", 0.1236, 0.599, 0.7616], ["O", "4e", 0.1482, 0.069, 0.1282], ["O", "4e", 0.1676, 0.083, 0.6779], ["O", "4e", 0.2013, 0.528, 0.9563], ["O", "4e", 0.2314, 0.105, 0.8707], ["O", "4e", 0.2307, 0.683, 0.3892], ["O", "4e", 0.2506, 0.208, 0.5708], ["O", "4e", 0.2727, 0.515, 0.5369], ["O", "4e", 0.2946, 0.57, 0.1326], ["O", "4e", 0.3225, 0.557, 0.8495], ["O", "4e", 0.3445, 0.098, 0.2175], ["O", "4e", 0.3562, 0.563, 0.3312], ["O", "4e", 0.397, 0.697, 0.7363], ["O", "4e", 0.4036, 0.115, 0.986], ["O", "4e", 0.4073, 0.673, 0.5047], ["O", "4e", 0.4471, 0.139, 0.3917], ["O", "4e", 0.4817, 0.52, 0.2317], ["O", "4e", 0.498, 0.642, 0.9096]]}}, "values": {"volume_Å3_per_atom": 15.89, "density_g_per_cm3": 3.28, "formation_energy_eV_per_atom": -2.393, "band_gap_eV": 3.75, "least_direct_gap_eV": 3.8, "magnetic_order": "none"}, "measured": ["The calculation began from the structure of COD 1530062 (Harrison et al., Journal of Solid State Chemistry, 1988)."], "notes_on_the_results": {"notes": ["Relaxed Al₂Mo₃O₁₂: space group Pbcn, 68 atoms in the primitive cell, 15.89 Å³ per atom, 3.28 g/cm³", "The crystal began in space group P2_1/c with 136 atoms in the primitive cell, and ended within 0.03 Å of this higher symmetry.", "Neighbours: Al has 6 O at 1.89 to 1.93 Å [AlO₆ octahedron]. Mo1 and Mo2 have 4 O at 1.77 to 1.78 Å [MoO₄ tetrahedron]. O1, O2, O3, O4, O5 and O6 have 1 Mo at 1.77 to 1.78 Å and 1 Al at 1.89 to 1.93 Å (Mo–O–Al 145 to 172°). The shortest Al–Mo distance is 3.51 Å.", "DFT ends in this structure from a learned potential's guess, which lay near the starting structure.", "Formation energy: −2.393 eV per atom, from fcc Al (space group Fm-3m), Mo's fitted energy and O₂'s fitted energy.", "Magnetism: no moments survive from a start with parallel spins.", "Occupations of the d shells' natural orbitals, out of 1 for each spin, with U = 4.38 eV on Mo: Mo1, 0.41 × 2, 0.40, 0.38, 0.37 in both spins; Mo2, 0.42, 0.41, 0.40, 0.38, 0.37 in both spins.", "Band gap (PBE+U): 3.75 eV, indirect, from Γ to a point near k = (0, 0.42, 0). At their nearest, the two edges' k-points lie 0.29 Å⁻¹ apart. The least direct gap is 3.80 eV, at Γ. Here k is in the reciprocal axes of the conventional cell."]}, "run_times": {"this_calculation": ["The learned potential PET-MAD, first guess at the structure, which DFT may not use (136 atoms): 55 s on 4 vCPUs (AMD EPYC).", "PBE+U single point, 3 runs: from 17 s (68 atoms, 8 k-points, spin-polarised) to 64 s (136 atoms, 9 k-points, spin-polarised) on 16 vCPUs, summing to 1.7 min.", "PBE+U relaxation, 4 runs: from 12 s (68 atoms, 8 k-points, 2 steps) to 1.7 min (136 atoms, 16 k-points, 2 steps) on 16 vCPUs, summing to 4.4 min.", "PBE+U single point with band energies, 3 runs (68 atoms, 36 k-points): from 18 s (bands at 7 k-points) to 50 s (bands at 48 k-points) on 16 vCPUs, summing to 88 s.", "Together these used 2.1 vCPU-hours."]}}